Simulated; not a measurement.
{"formula": "KMn5S8", "space_group": "P-1", "property": "refractive index and optical absorption", "method": {"name": "r²SCAN by independent particles, moved to HSE06's gap, without excitons, local fields, phonons or spin–orbit coupling", "program": "dft", "known_error": "We have no test on magnets, and in our tests on 54 other crystals with direct gaps over 1.2 eV, it missed the refractive index measured below the gap by 3% on average."}, "notes": ["HSE06 can hold up moments and open a false gap in a compound that is really a metal, as many with one d electron or a mixed valence are.", "The onsets share the error of HSE06's gap. In our tests on 44 magnetic insulators of 3d metals, HSE06 missed the measured gap, mostly an edge of absorption, by 0.7 eV on average, and was usually too wide.", "The remaining notes are on the crystal's structure and ground state.", "r²SCAN can choose the wrong magnetic order, or give one to a crystal that really has none."], "caution": "Some of these results are doubtful; see the notes after them.", "values": {"refractive_index_at_long_wavelengths": 3.43, "electronic_permittivity": 11.8, "refractive_index_at_589_nm": 2.64, "refractive_index_at_589_nm_by_polarisation": {"at 49° from c": 2.07, "at 46° from a": 2.65, "at 41° from b": 3.22}, "birefringence_at_long_wavelengths": 0.266, "birefringence_at_589_nm": 1.146, "abbe_number": null, "onset_of_direct_absorption_at_1_per_μm_eV": 1.16, "onset_above_band_gap_eV": 0.19, "onset_of_direct_absorption_at_10_per_μm_eV": 1.37, "direct_absorption_at_589_nm_per_μm": 33, "efficiency_of_an_ideal_solar_cell_0.5_μm_thick_by_direct_absorption_percent": 26.2}, "structure": {"cell": {"a": 3.706, "b": 8.628, "c": 8.936, "alpha": 105.09, "beta": 95.88, "gamma": 90.96}, "sites": [["K", "1a", 0, 0, 0], ["Mn", "1e", 0.5, 0.5, 0], ["Mn", "2i", 0.0692, 0.4594, 0.3036], ["Mn", "2i", 0.2308, 0.8365, 0.418], ["S", "2i", 0.0956, 0.6528, 0.1617], ["S", "2i", 0.1989, 0.3393, 0.5108], ["S", "2i", 0.3335, 0.0161, 0.6616], ["S", "2i", 0.4908, 0.681, 0.8435]], "relaxed_in": "r²SCAN", "starting_structure": "a calculated one from the Alexandria database"}, "ground_state": {"method": "r²SCAN", "program": "dft", "energy_above_hull_meV_per_atom": 15, "magnetic_order": "antiferromagnetic"}, "notes_on_the_results": {"notes": ["Every transition is moved up by 0.71 eV, which makes the least direct gap 1.11 eV, as in HSE06. The band gap in HSE06 is 0.97 eV, and without phonons nothing is absorbed between the two.", "The transition across r²SCAN's least direct gap is weak: its Kane energy 2|p|²/m is 0.03 eV, as a mean over polarisations. The first transition at that point whose mean Kane energy is 1 eV or more lies 2.71 eV higher.", "Some polarisation reaches 1 per μm at 1.13 eV, and at 1.33 eV all of them do, a spread of 0.20 eV. The first polarisation lies at 31° from a and the last at 40° from b, 76° apart.", "Up to 8 eV, the mean ε₂, smoothed by 0.1 eV, has peaks of 15 at 1.8 eV and 8.6 at 3.3 eV.", "Light of 589 nm lies above the direct gap, so the index there is the real part of a complex one, which we haven't tested and which can change fast with the wavelength. The mean index doesn't rise from 656 nm to 486, where it is 3.39 and 2.88, so it has no Abbe number.", "Sunlight (AM1.5G) offers 49.9 mA/cm² above the band gap of 0.97 eV, of which a film 500 nm thick on a mirror, with no reflection at its front, absorbs 42.1 by direct transitions. With only the radiative loss of a perfect absorber with that gap, a film's efficiency would be 26.2%. That is as uncertain as the absorption near the edge.", "The shift exceeds the gap that it corrects, so the strength of the absorption near the edge is uncertain. Where that absorption is strong, the index is uncertain too, even at long wavelengths. In a magnet one shift for all transitions is crude, and those within an ion's own shell, which colour many such crystals, are missing.", "The remaining notes are on the crystal's structure and ground state.", "The crystal's relaxation began in space group C2/m with 14 atoms in the primitive cell, and didn't keep that symmetry.", "Against the structure on which the magnetic orders were first compared, the lowest one's relaxation strains the crystal by up to 6.7% and shifts atoms by up to 0.31 Å.", "Without a U, the gap in r²SCAN of a compound with moments on an open d shell can be several times too narrow."]}, "run_times": {"this_property": ["HSE06 single point with band energies, 2 runs (28 atoms, 18 k-points, bands at 9 k-points, spin-polarised): 41 to 64 s each on 32 vCPUs.", "PBEsol+U single point, 2 runs (28 atoms, 8 k-points, spin-polarised): 7 to 8 s each on 4 vCPUs (AMD EPYC).", "PBEsol+U search for the lowest filling of the orbitals (28 atoms, 8 k-points, spin-polarised, light settings): 25 s on 4 vCPUs (AMD EPYC).", "r²SCAN single point with independent-particle optics (28 atoms, 240 k-points, 288 bands, k·p interpolation between the k-points, spin-polarised): 3.8 min on 16 vCPUs (AMD EPYC).", "r²SCAN single point with independent-particle optics (28 atoms, 240 k-points, 1 k-point for the optics, 84 empty bands, spin-polarised): 2.2 min on 16 vCPUs (AMD EPYC).", "Together these used 2.6 vCPU-hours."]}}